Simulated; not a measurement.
{"formula": "Mn4SiO4(TeO3)Cl2", "space_group": "P2_1/m", "property": "altermagnetism and spin splitting", "method": {"name": "r²SCAN+U+rVV10 (U = 1.7 eV on Mn)", "program": "dft", "known_error": "Its classing of a given order agreed with a second analysis for all 137 antiferromagnets in our tests, so it is as sure as the calculated order and structure."}, "notes": ["These values belong to the calculated collinear order, which may well not be the real one, and another order would have others.", "The values leave out spin–orbit coupling.", "The remaining notes are on the crystal's structure and ground state.", "In our tests on oxides of divalent Mn or Ni, the gap in r²SCAN with a U was mostly too narrow, by up to 1.8 eV.", "r²SCAN+U+rVV10 can choose the wrong magnetic order, or give one to a crystal that really has none."], "caution": "The crystal's structure or ground state is in some doubt; see the notes after the results.", "structure": {"cell": {"a": 5.489, "b": 6.384, "c": 12.568, "beta": 94.25}, "sites": [["Mn", "2e", 0.0122, 0.25, 0.3313], ["Mn", "2e", 0.1446, 0.25, 0.8321], ["Mn", "4f", 0.3627, 0.0066, 0.1426], ["Si", "2e", 0.8456, 0.25, 0.0614], ["O", "2e", 0.1277, 0.25, 0.1121], ["O", "2e", 0.4844, 0.25, 0.7526], ["O", "2e", 0.8364, 0.25, 0.9302], ["O", "4f", 0.1065, 0.5446, 0.2807], ["O", "4f", 0.2895, 0.5357, 0.9036], ["Te", "2e", 0.7036, 0.25, 0.6414], ["Cl", "2e", 0.1478, 0.25, 0.5175], ["Cl", "2e", 0.5711, 0.25, 0.3254]], "relaxed_in": "r²SCAN+U+rVV10 (U = 1.7 eV on Mn)", "starting_structure": "a measured one from the Crystallography Open Database"}, "values": {"is_altermagnet": false, "largest_spin_moment_within_a_sphere_μB": 4.24, "best_other_order_less_best_altermagnet_meV_per_magnetic_atom": -2.4}, "ground_state": {"method": "r²SCAN+U+rVV10", "program": "dft", "energy_above_hull_meV_per_atom": 0, "magnetic_order": "antiferromagnetic"}, "notes_on_the_results": {"notes": ["In the calculated order, spins are opposed in all of the Mn3–Mn3 pairs at 3.11 Å and in all of the Mn2–Mn3 pairs at 3.16 Å. An element's sites are numbered as they come in the structure. The real crystal's pattern can be another.", "It isn't an altermagnet, since a translation takes one spin's atoms to the other's, which makes the two spins' bands the same at every k-point. Of the orders that were searched, the best altermagnet lies 2.4 meV per Mn higher. That compares the best order of each sort on the structure and k-points of the search's rougher runs, and so leaves out what each gains by relaxing.", "The remaining notes are on the crystal's structure and ground state.", "In its magnetic order, a distortion shifts atoms by up to 0.01 Å, which is averaged out in the structure that is given."]}}